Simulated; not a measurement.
{"material": "amorphous Ge₀.₇Ga₀.₃O₁.₈₅ on 4H-SiC", "family": "amorphous insulators on GaN and silicon carbide", "design": {"channel": "4H-SiC", "host": "Ge", "guest": "Ga", "share": 0.3, "nitrogen": 0}, "what": "one periodic stack of amorphous Ge₀.₇Ga₀.₃O₁.₈₅ and 4H-SiC(0001), with two interfaces", "formula": "Ga12C120Ge28H24O86Si120", "method": "Quenched from the melt with the learned potential PET-MAD, and partly relaxed in r²SCAN with the channel's inner planes held. The barriers use this stack's line-up, HSE06 edges for the channel, and dielectric-dependent PBE0 edges for the vibrating glass. The channel is two mirrored halves, whose backs are capped with hydrogen and face each other across a gap.", "check_against_measurements": {"summary": "Barriers for holes were compared with 18 photoemission values from three groups, mostly of simple oxides on GaN. A change of insulator within one group's values was 0.63 eV off, against 1.03 eV for predicting no change, but among the metal oxides alone it was hardly better than predicting no change. Barriers for electrons failed the same check (1.6 eV off, no better than no change), and oxynitrides, the interface's own dipole and the other properties are unchecked.", "properties": {"barrier for holes": {"bar": "missed, with an error in a change of 0.63 eV, where 0.5 was allowed and predicting no change gives 1.03", "least_change_taken_as_resolved": "0.65 eV"}}, "failed": {"barrier for electrons": "an error in a change of 1.63 eV, against a bar of 0.50 and 1.60 for predicting no change"}}, "known_limit": "Against 12 measured cases on GaN and SiC, ten of this method's conduction edges were within about 0.8 eV, as often high as low. MgO's was about 3 eV too low, and that of an oxide of Al and Ti 1.5 eV too high. So a change in the barrier for electrons between insulators was no better than predicting none.", "caveats": ["By our own rule, a cell is partly crystallised if its cations' strongest Bragg peak is over half a perfect crystal's. Glassy ones have 0.15 to 0.4 of it, and some lie between.", "The hybrid's gaps of these glasses can miss those of real films by about 2 eV either way. Silica's is 9.9 eV against a measured 8.9 (Afanas'ev and Stesmans, 2000), and MgO's barriers on GaN are 2.3 eV for holes and 0.1 for electrons, against a measured 1.2 and 2.8 (Supardan and colleagues, 2019)."], "quench_ps": 14.4, "partly_crystallised": false, "strongest_bragg_peak_of_the_cations": 0.184, "barriers_ev": {"electrons": 0.016, "holes": 2.979}, "r2scan_gap_at_one_k_point_ev": 1.281, "largest_force_left_ev_angstrom": 0.107, "structure_from_learned_potential": {"lattice_angstrom": [[9.228, 5.328, 0.0], [-9.228, 5.328, 0.0], [0.0, 0.0, 46.985]], "sites_fractional": [["Si", 0.0037, 0.4977, 0.5853], ["Si", 0.1686, 0.8423, 0.5849], ["Si", 0.0012, 0.0031, 0.5813], ["Si", 0.1672, 0.3316, 0.5832], ["Si", 0.3326, 0.6662, 0.5828], ["Si", 0.3359, 0.1669, 0.5834], ["Si", 0.5036, 0.499, 0.5848], ["Si", 0.6635, 0.8311, 0.582], ["Si", 0.4993, 0.999, 0.5817], ["Si", 0.6743, 0.3325, 0.5854], ["Si", 0.8362, 0.6748, 0.5848], ["Si", 0.8339, 0.1658, 0.5823], ["C", 0.1662, 0.6693, 0.5718], ["C", 0.3344, 0.0011, 0.5692], ["C", 0.1696, 0.1686, 0.5692], ["C", 0.335, 0.4997, 0.5708], ["C", 0.4977, 0.8312, 0.5687], ["C", 0.5055, 0.3337, 0.5713], ["C", 0.6671, 0.666, 0.57], ["C", 0.8317, 0.9987, 0.5693], ["C", 0.6678, 0.1661, 0.5696], ["C", 0.8379, 0.5042, 0.5722], ["C", 0.0017, 0.8361, 0.5697], ["C", 0.0014, 0.3331, 0.5694], ["Si", 0.166, 0.6672, 0.5305], ["Si", 0.3331, 0.0, 0.5296], ["Si", 0.1674, 0.1672, 0.5295], ["Si", 0.3337, 0.4999, 0.5301], ["Si", 0.4992, 0.8326, 0.5291], ["Si", 0.5014, 0.3335, 0.5305], ["Si", 0.6667, 0.666, 0.5299], ["Si", 0.8328, 0.9998, 0.5294], ["Si", 0.6667, 0.167, 0.5297], ["Si", 0.8342, 0.5009, 0.5309], ["Si", 0.0003, 0.8334, 0.5298], ["Si", 0.0002, 0.3335, 0.5297], ["C", 0.1667, 0.5, 0.5164], ["C", 0.3333, 0.8333, 0.5164], ["C", 0.1667, 1.0, 0.5164], ["C", 0.3333, 0.3333, 0.5164], ["C", 0.5, 0.6667, 0.5164], ["C", 0.5, 0.1667, 0.5164], ["C", 0.6667, 0.5, 0.5164], ["C", 0.8333, 0.8333, 0.5164], ["C", 0.6667, 1.0, 0.5164], ["C", 0.8333, 0.3333, 0.5164], ["C", 0.0, 0.6667, 0.5164], ["C", 0.0, 0.1667, 0.5164], ["Si", 0.1667, 0.5, 0.4761], ["Si", 0.3333, 0.8333, 0.4761], ["Si", 0.1667, 1.0, 0.4761], ["Si", 0.3333, 0.3333, 0.4761], ["Si", 0.5, 0.6667, 0.4761], ["Si", 0.5, 0.1667, 0.4761], ["Si", 0.6667, 0.5, 0.4761], ["Si", 0.8333, 0.8333, 0.4761], ["Si", 0.6667, 1.0, 0.4761], ["Si", 0.8333, 0.3333, 0.4761], ["Si", 0.0, 0.6667, 0.4761], ["Si", 0.0, 0.1667, 0.4761], ["C", 0.1667, 0.6667, 0.4627], ["C", 0.3333, 0.0, 0.4627], ["C", 0.1667, 0.1667, 0.4627], ["C", 0.3333, 0.5, 0.4627], ["C", 0.5, 0.8333, 0.4627], ["C", 0.5, 0.3333, 0.4627], ["C", 0.6667, 0.6667, 0.4627], ["C", 0.8333, 0.0, 0.4627], ["C", 0.6667, 0.1667, 0.4627], ["C", 0.8333, 0.5, 0.4627], ["C", 0.0, 0.8333, 0.4627], ["C", 0.0, 0.3333, 0.4627], ["Si", 0.1667, 0.6667, 0.4225], ["Si", 0.3333, 0.0, 0.4225], ["Si", 0.1667, 0.1667, 0.4225], ["Si", 0.3333, 0.5, 0.4225], ["Si", 0.5, 0.8333, 0.4225], ["Si", 0.5, 0.3333, 0.4225], ["Si", 0.6667, 0.6667, 0.4225], ["Si", 0.8333, 0.0, 0.4225], ["Si", 0.6667, 0.1667, 0.4225], ["Si", 0.8333, 0.5, 0.4225], ["Si", 0.0, 0.8333, 0.4225], ["Si", 0.0, 0.3333, 0.4225], ["C", 1.0, 0.5, 0.4092], ["C", 0.1667, 0.8333, 0.4092], ["C", 0.0, 0.0, 0.4092], ["C", 0.1667, 0.3333, 0.4092], ["C", 0.3333, 0.6667, 0.4092], ["C", 0.3333, 0.1667, 0.4092], ["C", 0.5, 0.5, 0.4092], ["C", 0.6667, 0.8333, 0.4092], ["C", 0.5, 1.0, 0.4092], ["C", 0.6667, 0.3333, 0.4092], ["C", 0.8333, 0.6667, 0.4092], ["C", 0.8333, 0.1667, 0.4092], ["Si", 1.0, 0.5, 0.3689], ["Si", 0.1667, 0.8333, 0.3689], ["Si", 0.0, 0.0, 0.3689], ["Si", 0.1667, 0.3333, 0.3689], ["Si", 0.3333, 0.6667, 0.3689], ["Si", 0.3333, 0.1667, 0.3689], ["Si", 0.5, 0.5, 0.3689], ["Si", 0.6667, 0.8333, 0.3689], ["Si", 0.5, 1.0, 0.3689], ["Si", 0.6667, 0.3333, 0.3689], ["Si", 0.8333, 0.6667, 0.3689], ["Si", 0.8333, 0.1667, 0.3689], ["C", 0.1667, 0.6667, 0.3555], ["C", 0.3333, 0.0, 0.3555], ["C", 0.1667, 0.1667, 0.3555], ["C", 0.3333, 0.5, 0.3555], ["C", 0.5, 0.8333, 0.3555], ["C", 0.5, 0.3333, 0.3555], ["C", 0.6667, 0.6667, 0.3555], ["C", 0.8333, 0.0, 0.3555], ["C", 0.6667, 0.1667, 0.3555], ["C", 0.8333, 0.5, 0.3555], ["C", 0.0, 0.8333, 0.3555], ["C", 0.0, 0.3333, 0.3555], ["H", 0.1667, 0.6667, 0.3327], ["H", 0.3333, 0.0, 0.3327], ["H", 0.1667, 0.1667, 0.3327], ["H", 0.3333, 0.5, 0.3327], ["H", 0.5, 0.8333, 0.3327], ["H", 0.5, 0.3333, 0.3327], ["H", 0.6667, 0.6667, 0.3327], ["H", 0.8333, 0.0, 0.3327], ["H", 0.6667, 0.1667, 0.3327], ["H", 0.8333, 0.5, 0.3327], ["H", 0.0, 0.8333, 0.3327], ["H", 0.0, 0.3333, 0.3327], ["Si", 0.9986, 0.5017, 0.0013], ["Si", 0.1636, 0.8351, 0.0001], ["Si", 0.9959, 0.0014, 0.0016], ["Si", 0.1652, 0.3369, 0.9996], ["Si", 0.3312, 0.6694, 0.0001], ["Si", 0.3255, 0.1595, 0.998], ["Si", 0.4974, 0.5013, 0.0007], ["Si", 0.6664, 0.8362, 0.0004], ["Si", 0.5026, 0.0079, 0.9984], ["Si", 0.6658, 0.3394, 0.0004], ["Si", 0.8327, 0.6703, 0.0013], ["Si", 0.8343, 0.1682, 0.0018], ["C", 0.165, 0.6693, 0.0138], ["C", 0.3328, 0.0002, 0.0129], ["C", 0.1655, 0.1692, 0.0125], ["C", 0.3323, 0.5022, 0.0134], ["C", 0.4992, 0.8374, 0.012], ["C", 0.4946, 0.3307, 0.0123], ["C", 0.6646, 0.6682, 0.0138], ["C", 0.8306, 0.0007, 0.0151], ["C", 0.668, 0.1731, 0.0129], ["C", 0.8319, 0.5025, 0.0137], ["C", 0.9981, 0.8354, 0.014], ["C", 0.9999, 0.3353, 0.0142], ["Si", 0.1667, 0.6675, 0.0537], ["Si", 0.3334, 0.0001, 0.0532], ["Si", 0.167, 0.1675, 0.0532], ["Si", 0.3331, 0.5003, 0.0536], ["Si", 0.4996, 0.8342, 0.053], ["Si", 0.4985, 0.332, 0.0532], ["Si", 0.6662, 0.6672, 0.0538], ["Si", 0.8328, 0.9999, 0.0544], ["Si", 0.6667, 0.168, 0.0535], ["Si", 0.833, 0.5001, 0.0539], ["Si", 0.9997, 0.8336, 0.0539], ["Si", 0.0003, 0.3336, 0.0539], ["C", 0.1667, 0.5, 0.0669], ["C", 0.3333, 0.8333, 0.0669], ["C", 0.1667, 1.0, 0.0669], ["C", 0.3333, 0.3333, 0.0669], ["C", 0.5, 0.6667, 0.0669], ["C", 0.5, 0.1667, 0.0669], ["C", 0.6667, 0.5, 0.0669], ["C", 0.8333, 0.8333, 0.0669], ["C", 0.6667, 1.0, 0.0669], ["C", 0.8333, 0.3333, 0.0669], ["C", 0.0, 0.6667, 0.0669], ["C", 0.0, 0.1667, 0.0669], ["Si", 0.1667, 0.5, 0.1072], ["Si", 0.3333, 0.8333, 0.1072], ["Si", 0.1667, 1.0, 0.1072], ["Si", 0.3333, 0.3333, 0.1072], ["Si", 0.5, 0.6667, 0.1072], ["Si", 0.5, 0.1667, 0.1072], ["Si", 0.6667, 0.5, 0.1072], ["Si", 0.8333, 0.8333, 0.1072], ["Si", 0.6667, 1.0, 0.1072], ["Si", 0.8333, 0.3333, 0.1072], ["Si", 0.0, 0.6667, 0.1072], ["Si", 0.0, 0.1667, 0.1072], ["C", 0.1667, 0.6667, 0.1206], ["C", 0.3333, 0.0, 0.1206], ["C", 0.1667, 0.1667, 0.1206], ["C", 0.3333, 0.5, 0.1206], ["C", 0.5, 0.8333, 0.1206], ["C", 0.5, 0.3333, 0.1206], ["C", 0.6667, 0.6667, 0.1206], ["C", 0.8333, 0.0, 0.1206], ["C", 0.6667, 0.1667, 0.1206], ["C", 0.8333, 0.5, 0.1206], ["C", 0.0, 0.8333, 0.1206], ["C", 0.0, 0.3333, 0.1206], ["Si", 0.1667, 0.6667, 0.1608], ["Si", 0.3333, 0.0, 0.1608], ["Si", 0.1667, 0.1667, 0.1608], ["Si", 0.3333, 0.5, 0.1608], ["Si", 0.5, 0.8333, 0.1608], ["Si", 0.5, 0.3333, 0.1608], ["Si", 0.6667, 0.6667, 0.1608], ["Si", 0.8333, 0.0, 0.1608], ["Si", 0.6667, 0.1667, 0.1608], ["Si", 0.8333, 0.5, 0.1608], ["Si", 0.0, 0.8333, 0.1608], ["Si", 0.0, 0.3333, 0.1608], ["C", 1.0, 0.5, 0.174], ["C", 0.1667, 0.8333, 0.174], ["C", 0.0, 0.0, 0.174], ["C", 0.1667, 0.3333, 0.174], ["C", 0.3333, 0.6667, 0.174], ["C", 0.3333, 0.1667, 0.174], ["C", 0.5, 0.5, 0.174], ["C", 0.6667, 0.8333, 0.174], ["C", 0.5, 1.0, 0.174], ["C", 0.6667, 0.3333, 0.174], ["C", 0.8333, 0.6667, 0.174], ["C", 0.8333, 0.1667, 0.174], ["Si", 1.0, 0.5, 0.2144], ["Si", 0.1667, 0.8333, 0.2144], ["Si", 0.0, 0.0, 0.2144], ["Si", 0.1667, 0.3333, 0.2144], ["Si", 0.3333, 0.6667, 0.2144], ["Si", 0.3333, 0.1667, 0.2144], ["Si", 0.5, 0.5, 0.2144], ["Si", 0.6667, 0.8333, 0.2144], ["Si", 0.5, 1.0, 0.2144], ["Si", 0.6667, 0.3333, 0.2144], ["Si", 0.8333, 0.6667, 0.2144], ["Si", 0.8333, 0.1667, 0.2144], ["C", 0.1667, 0.6667, 0.2278], ["C", 0.3333, 0.0, 0.2278], ["C", 0.1667, 0.1667, 0.2278], ["C", 0.3333, 0.5, 0.2278], ["C", 0.5, 0.8333, 0.2278], ["C", 0.5, 0.3333, 0.2278], ["C", 0.6667, 0.6667, 0.2278], ["C", 0.8333, 0.0, 0.2278], ["C", 0.6667, 0.1667, 0.2278], ["C", 0.8333, 0.5, 0.2278], ["C", 0.0, 0.8333, 0.2278], ["C", 0.0, 0.3333, 0.2278], ["H", 0.1667, 0.6667, 0.2505], ["H", 0.3333, 0.0, 0.2505], ["H", 0.1667, 0.1667, 0.2505], ["H", 0.3333, 0.5, 0.2505], ["H", 0.5, 0.8333, 0.2505], ["H", 0.5, 0.3333, 0.2505], ["H", 0.6667, 0.6667, 0.2505], ["H", 0.8333, 0.0, 0.2505], ["H", 0.6667, 0.1667, 0.2505], ["H", 0.8333, 0.5, 0.2505], ["H", 0.0, 0.8333, 0.2505], ["H", 0.0, 0.3333, 0.2505], ["O", 0.5581, 0.4719, 0.861], ["O", 0.6716, 0.379, 0.7252], ["Ge", 0.8356, 0.0045, 0.9512], ["O", 0.156, 0.5661, 0.6784], ["Ge", 0.9052, 0.0848, 0.8355], ["O", 0.8236, 0.6617, 0.9663], ["O", 0.6759, 0.6626, 0.6665], ["Ga", 0.167, 0.4655, 0.6446], ["O", 0.772, 0.2325, 0.919], ["O", 0.9522, 0.8942, 0.7267], ["O", 0.4553, 0.1838, 0.764], ["O", 0.434, 0.7388, 0.7181], ["O", 0.0318, 0.1174, 0.8625], ["Ge", 0.4357, 0.3033, 0.7856], ["O", 0.7335, 0.3667, 0.805], ["Ga", 0.5557, 0.8626, 0.8564], ["O", 0.8456, 0.9696, 0.6584], ["O", 0.2833, 0.9045, 0.9162], ["O", 0.7317, 0.9744, 0.7142], ["Ga", 0.0525, 0.8383, 0.7048], ["O", 0.0023, 0.0106, 0.6159], ["Ga", 0.745, 0.1048, 0.8927], ["O", 0.0893, 0.8298, 0.8393], ["O", 0.386, 0.05, 0.8586], ["O", 0.4884, 0.1879, 0.9135], ["O", 0.687, 0.1587, 0.6648], ["O", 0.2797, 0.4385, 0.8794], ["Ge", 0.5963, 0.2098, 0.7409], ["O", 0.1527, 0.1269, 0.6605], ["O", 0.9925, 0.2796, 0.6598], ["O", 0.6831, 0.8502, 0.9654], ["O", 0.3059, 0.135, 0.9632], ["O", 0.3156, 0.6571, 0.9654], ["O", 0.1645, 0.3252, 0.6183], ["Ge", 0.9759, 0.502, 0.6941], ["O", 0.8464, 0.797, 0.8709], ["O", 0.9796, 0.1528, 0.7523], ["O", 0.8888, 0.2086, 0.8137], ["O", 0.5748, 0.4846, 0.7832], ["O", 0.1999, 0.8176, 0.7167], ["Ge", 0.4941, 0.8326, 0.6322], ["O", 0.3409, 0.0189, 0.6665], ["Ga", 0.7027, 0.9978, 0.6779], ["Ge", 0.2097, 0.978, 0.9404], ["O", 0.6657, 0.5886, 0.9159], ["O", 0.1628, 0.3542, 0.9646], ["O", 0.5089, 0.5049, 0.9657], ["Ga", 0.3103, 0.5629, 0.7005], ["O", 0.1697, 0.8663, 0.6192], ["Ge", 0.8635, 0.9845, 0.7388], ["O", 0.7853, 0.641, 0.8229], ["Ge", 0.2855, 0.476, 0.7864], ["O", 0.5776, 0.0894, 0.8135], ["Ge", 0.9191, 0.8097, 0.8343], ["Ge", 0.0109, 0.136, 0.6433], ["O", 0.8339, 0.0053, 0.9139], ["Ga", 0.6151, 0.1906, 0.9401], ["Ge", 0.1547, 0.4978, 0.8807], ["Ge", 0.1359, 0.6939, 0.8324], ["O", 0.013, 0.4744, 0.62], ["O", 0.5131, 0.0875, 0.7127], ["Ga", 0.068, 0.3432, 0.7427], ["O", 0.9049, 0.9436, 0.8162], ["Ga", 0.5779, 0.7401, 0.7414], ["O", 0.5199, 0.8518, 0.6677], ["Ge", 0.426, 0.5264, 0.8551], ["O", 0.9152, 0.6275, 0.7071], ["Ge", 0.5252, 0.1822, 0.8372], ["Ge", 0.5193, 0.494, 0.6564], ["Ge", 0.8408, 0.7916, 0.6508], ["Ge", 0.7601, 0.5678, 0.73], ["Ge", 0.8298, 0.302, 0.6415], ["O", 0.1481, 0.8367, 0.9657], ["O", 0.6427, 0.8243, 0.6166], ["O", 0.0108, 0.8389, 0.6658], ["O", 0.2386, 0.7469, 0.8021], ["O", 0.4293, 0.2557, 0.8218], ["O", 0.6867, 0.2675, 0.8591], ["O", 0.4233, 0.6513, 0.7736], ["O", 0.5192, 0.0349, 0.9643], ["O", 0.8377, 0.7004, 0.6189], ["O", 0.1161, 0.4433, 0.7781], ["Ga", 0.5179, 0.1744, 0.6738], ["O", 0.9509, 0.3915, 0.7223], ["O", 0.332, 0.5019, 0.8237], ["O", 0.729, 0.8663, 0.7634], ["O", 0.5413, 0.9607, 0.8895], ["O", 0.8405, 0.1658, 0.6173], ["O", 0.9834, 0.0, 0.9668], ["O", 0.9737, 0.3668, 0.8718], ["O", 0.2823, 0.3125, 0.7792], ["O", 0.8369, 0.1553, 0.967], ["O", 0.0041, 0.4996, 0.9666], ["O", 0.1441, 0.5391, 0.9159], ["Ge", 0.4165, 0.803, 0.79], ["O", 0.4936, 0.9819, 0.6164], ["Ge", 0.8592, 0.4263, 0.8568], ["O", 0.2474, 0.4263, 0.7268], ["Ge", 0.712, 0.6013, 0.8798], ["O", 0.8433, 0.5474, 0.8798], ["O", 0.5202, 0.8245, 0.8198], ["O", 0.3608, 0.5085, 0.6656], ["O", 0.3338, 0.1617, 0.6175], ["O", 0.0956, 0.9999, 0.9175], ["Ge", 0.7419, 0.2071, 0.796], ["Ga", 0.3848, 0.8856, 0.7248], ["Ga", 0.9711, 0.9842, 0.8912], ["O", 0.3367, 0.6709, 0.6189], ["O", 0.5231, 0.3488, 0.6715], ["O", 0.9706, 0.5321, 0.8283], ["O", 0.6985, 0.3232, 0.6194], ["O", 0.5421, 0.6976, 0.8705], ["O", 0.6657, 0.3605, 0.9634], ["O", 0.8574, 0.4417, 0.6657], ["Ge", 0.2191, 0.0218, 0.6425], ["O", 0.6293, 0.6148, 0.7252], ["O", 0.8565, 0.6122, 0.7633], ["Ge", 0.1588, 0.5083, 0.9508], ["O", 0.2199, 0.6652, 0.8624], ["Ge", 0.667, 0.5288, 0.9495], ["Ge", 0.4181, 0.0286, 0.8941], ["Ge", 0.7508, 0.5318, 0.7927], ["O", 0.7306, 0.1912, 0.7595], ["O", 0.7512, 0.0195, 0.8586], ["O", 0.4555, 0.9202, 0.7621], ["O", 0.5083, 0.4961, 0.619]]}, "structure_after_r2scan": {"lattice_angstrom": [[9.228, 5.328, 0.0], [-9.228, 5.328, 0.0], [0.0, 0.0, 46.985]], "sites_fractional": [["Si", 0.0028, 0.4953, 0.5851], ["Si", 0.1681, 0.8404, 0.5845], ["Si", 0.0009, 0.0019, 0.5811], ["Si", 0.1676, 0.3299, 0.5828], ["Si", 0.3321, 0.6643, 0.5827], ["Si", 0.3362, 0.166, 0.5828], ["Si", 0.5032, 0.4974, 0.5844], ["Si", 0.6636, 0.8299, 0.5818], ["Si", 0.499, 0.9974, 0.5817], ["Si", 0.6728, 0.331, 0.5849], ["Si", 0.8353, 0.6728, 0.5845], ["Si", 0.8332, 0.164, 0.5819], ["C", 0.1658, 0.6675, 0.5719], ["C", 0.3344, 0.9998, 0.5691], ["C", 0.1696, 0.167, 0.569], ["C", 0.335, 0.4987, 0.5707], ["C", 0.4976, 0.83, 0.5687], ["C", 0.505, 0.3328, 0.571], ["C", 0.6668, 0.6648, 0.57], ["C", 0.8314, 0.9973, 0.5692], ["C", 0.6668, 0.1647, 0.5695], ["C", 0.8374, 0.5027, 0.5722], ["C", 0.0011, 0.8345, 0.5697], ["C", 0.0012, 0.3316, 0.5693], ["Si", 0.1659, 0.6668, 0.5305], ["Si", 0.3332, 0.9998, 0.5295], ["Si", 0.1674, 0.167, 0.5294], ["Si", 0.3338, 0.4997, 0.53], ["Si", 0.4992, 0.8323, 0.5292], ["Si", 0.5014, 0.3333, 0.5303], ["Si", 0.6666, 0.6659, 0.5299], ["Si", 0.8327, 0.9994, 0.5293], ["Si", 0.6664, 0.1665, 0.5296], ["Si", 0.8342, 0.5007, 0.5308], ["Si", 0.0002, 0.8331, 0.5298], ["Si", 0.0002, 0.3331, 0.5296], ["C", 0.1667, 0.5, 0.5164], ["C", 0.3333, 0.8333, 0.5164], ["C", 0.1667, 1.0, 0.5164], ["C", 0.3333, 0.3333, 0.5164], ["C", 0.5, 0.6667, 0.5164], ["C", 0.5, 0.1667, 0.5164], ["C", 0.6667, 0.5, 0.5164], ["C", 0.8333, 0.8333, 0.5164], ["C", 0.6667, 1.0, 0.5164], ["C", 0.8333, 0.3333, 0.5164], ["C", 0.0, 0.6667, 0.5164], ["C", 0.0, 0.1667, 0.5164], ["Si", 0.1667, 0.5, 0.4761], ["Si", 0.3333, 0.8333, 0.4761], ["Si", 0.1667, 1.0, 0.4761], ["Si", 0.3333, 0.3333, 0.4761], ["Si", 0.5, 0.6667, 0.4761], ["Si", 0.5, 0.1667, 0.4761], ["Si", 0.6667, 0.5, 0.4761], ["Si", 0.8333, 0.8333, 0.4761], ["Si", 0.6667, 1.0, 0.4761], ["Si", 0.8333, 0.3333, 0.4761], ["Si", 0.0, 0.6667, 0.4761], ["Si", 0.0, 0.1667, 0.4761], ["C", 0.1667, 0.6667, 0.4627], ["C", 0.3333, 0.0, 0.4627], ["C", 0.1667, 0.1667, 0.4627], ["C", 0.3333, 0.5, 0.4627], ["C", 0.5, 0.8333, 0.4627], ["C", 0.5, 0.3333, 0.4627], ["C", 0.6667, 0.6667, 0.4627], ["C", 0.8333, 0.0, 0.4627], ["C", 0.6667, 0.1667, 0.4627], ["C", 0.8333, 0.5, 0.4627], ["C", 0.0, 0.8333, 0.4627], ["C", 0.0, 0.3333, 0.4627], ["Si", 0.1667, 0.6667, 0.4225], ["Si", 0.3333, 0.0, 0.4225], ["Si", 0.1667, 0.1667, 0.4225], ["Si", 0.3333, 0.5, 0.4225], ["Si", 0.5, 0.8333, 0.4225], ["Si", 0.5, 0.3333, 0.4225], ["Si", 0.6667, 0.6667, 0.4225], ["Si", 0.8333, 0.0, 0.4225], ["Si", 0.6667, 0.1667, 0.4225], ["Si", 0.8333, 0.5, 0.4225], ["Si", 0.0, 0.8333, 0.4225], ["Si", 0.0, 0.3333, 0.4225], ["C", 1.0, 0.5, 0.4092], ["C", 0.1667, 0.8333, 0.4092], ["C", 0.0, 0.0, 0.4092], ["C", 0.1667, 0.3333, 0.4092], ["C", 0.3333, 0.6667, 0.4092], ["C", 0.3333, 0.1667, 0.4092], ["C", 0.5, 0.5, 0.4092], ["C", 0.6667, 0.8333, 0.4092], ["C", 0.5, 1.0, 0.4092], ["C", 0.6667, 0.3333, 0.4092], ["C", 0.8333, 0.6667, 0.4092], ["C", 0.8333, 0.1667, 0.4092], ["Si", 1.0, 0.5, 0.3689], ["Si", 0.1667, 0.8333, 0.3689], ["Si", 0.0, 0.0, 0.3689], ["Si", 0.1667, 0.3333, 0.3689], ["Si", 0.3333, 0.6667, 0.3689], ["Si", 0.3333, 0.1667, 0.3689], ["Si", 0.5, 0.5, 0.3689], ["Si", 0.6667, 0.8333, 0.3689], ["Si", 0.5, 1.0, 0.3689], ["Si", 0.6667, 0.3333, 0.3689], ["Si", 0.8333, 0.6667, 0.3689], ["Si", 0.8333, 0.1667, 0.3689], ["C", 0.1667, 0.6667, 0.3555], ["C", 0.3333, 0.0, 0.3555], ["C", 0.1667, 0.1667, 0.3555], ["C", 0.3333, 0.5, 0.3555], ["C", 0.5, 0.8333, 0.3555], ["C", 0.5, 0.3333, 0.3555], ["C", 0.6667, 0.6667, 0.3555], ["C", 0.8333, 0.0, 0.3555], ["C", 0.6667, 0.1667, 0.3555], ["C", 0.8333, 0.5, 0.3555], ["C", 0.0, 0.8333, 0.3555], ["C", 0.0, 0.3333, 0.3555], ["H", 0.1667, 0.6667, 0.3327], ["H", 0.3333, 0.0, 0.3327], ["H", 0.1667, 0.1667, 0.3327], ["H", 0.3333, 0.5, 0.3327], ["H", 0.5, 0.8333, 0.3327], ["H", 0.5, 0.3333, 0.3327], ["H", 0.6667, 0.6667, 0.3327], ["H", 0.8333, 0.0, 0.3327], ["H", 0.6667, 0.1667, 0.3327], ["H", 0.8333, 0.5, 0.3327], ["H", 0.0, 0.8333, 0.3327], ["H", 0.0, 0.3333, 0.3327], ["Si", 0.9991, 0.5001, 0.0009], ["Si", 0.164, 0.8335, 0.0002], ["Si", 0.9968, 0.9993, 0.0014], ["Si", 0.1657, 0.3351, 0.9997], ["Si", 0.3318, 0.668, 0.0003], ["Si", 0.3272, 0.1583, 0.9979], ["Si", 0.4976, 0.4997, 0.0006], ["Si", 0.6659, 0.8338, 0.0004], ["Si", 0.5021, 0.0049, 0.9985], ["Si", 0.6655, 0.3366, 0.0001], ["Si", 0.8323, 0.6679, 0.0008], ["Si", 0.8347, 0.1664, 0.0014], ["C", 0.1651, 0.6677, 0.0137], ["C", 0.3331, 0.9987, 0.013], ["C", 0.1661, 0.1673, 0.0123], ["C", 0.3328, 0.5007, 0.0134], ["C", 0.4994, 0.8356, 0.0122], ["C", 0.4953, 0.3295, 0.0122], ["C", 0.6649, 0.6667, 0.0137], ["C", 0.8313, 0.9991, 0.0148], ["C", 0.6682, 0.171, 0.0127], ["C", 0.8321, 0.5006, 0.0132], ["C", 0.9981, 0.8333, 0.0137], ["C", 0.9997, 0.3336, 0.0139], ["Si", 0.1665, 0.6672, 0.0536], ["Si", 0.3335, 0.9997, 0.0532], ["Si", 0.167, 0.1671, 0.0532], ["Si", 0.3332, 0.4999, 0.0536], ["Si", 0.4996, 0.8338, 0.0531], ["Si", 0.4985, 0.3317, 0.0531], ["Si", 0.6663, 0.667, 0.0537], ["Si", 0.8329, 0.9996, 0.0542], ["Si", 0.6668, 0.1678, 0.0534], ["Si", 0.8331, 0.4997, 0.0537], ["Si", 0.9994, 0.833, 0.0538], ["Si", 0.0001, 0.3332, 0.0538], ["C", 0.1667, 0.5, 0.0669], ["C", 0.3333, 0.8333, 0.0669], ["C", 0.1667, 1.0, 0.0669], ["C", 0.3333, 0.3333, 0.0669], ["C", 0.5, 0.6667, 0.0669], ["C", 0.5, 0.1667, 0.0669], ["C", 0.6667, 0.5, 0.0669], ["C", 0.8333, 0.8333, 0.0669], ["C", 0.6667, 1.0, 0.0669], ["C", 0.8333, 0.3333, 0.0669], ["C", 0.0, 0.6667, 0.0669], ["C", 0.0, 0.1667, 0.0669], ["Si", 0.1667, 0.5, 0.1072], ["Si", 0.3333, 0.8333, 0.1072], ["Si", 0.1667, 1.0, 0.1072], ["Si", 0.3333, 0.3333, 0.1072], ["Si", 0.5, 0.6667, 0.1072], ["Si", 0.5, 0.1667, 0.1072], ["Si", 0.6667, 0.5, 0.1072], ["Si", 0.8333, 0.8333, 0.1072], ["Si", 0.6667, 1.0, 0.1072], ["Si", 0.8333, 0.3333, 0.1072], ["Si", 0.0, 0.6667, 0.1072], ["Si", 0.0, 0.1667, 0.1072], ["C", 0.1667, 0.6667, 0.1206], ["C", 0.3333, 0.0, 0.1206], ["C", 0.1667, 0.1667, 0.1206], ["C", 0.3333, 0.5, 0.1206], ["C", 0.5, 0.8333, 0.1206], ["C", 0.5, 0.3333, 0.1206], ["C", 0.6667, 0.6667, 0.1206], ["C", 0.8333, 0.0, 0.1206], ["C", 0.6667, 0.1667, 0.1206], ["C", 0.8333, 0.5, 0.1206], ["C", 0.0, 0.8333, 0.1206], ["C", 0.0, 0.3333, 0.1206], ["Si", 0.1667, 0.6667, 0.1608], ["Si", 0.3333, 0.0, 0.1608], ["Si", 0.1667, 0.1667, 0.1608], ["Si", 0.3333, 0.5, 0.1608], ["Si", 0.5, 0.8333, 0.1608], ["Si", 0.5, 0.3333, 0.1608], ["Si", 0.6667, 0.6667, 0.1608], ["Si", 0.8333, 0.0, 0.1608], ["Si", 0.6667, 0.1667, 0.1608], ["Si", 0.8333, 0.5, 0.1608], ["Si", 0.0, 0.8333, 0.1608], ["Si", 0.0, 0.3333, 0.1608], ["C", 1.0, 0.5, 0.174], ["C", 0.1667, 0.8333, 0.174], ["C", 0.0, 0.0, 0.174], ["C", 0.1667, 0.3333, 0.174], ["C", 0.3333, 0.6667, 0.174], ["C", 0.3333, 0.1667, 0.174], ["C", 0.5, 0.5, 0.174], ["C", 0.6667, 0.8333, 0.174], ["C", 0.5, 1.0, 0.174], ["C", 0.6667, 0.3333, 0.174], ["C", 0.8333, 0.6667, 0.174], ["C", 0.8333, 0.1667, 0.174], ["Si", 1.0, 0.5, 0.2144], ["Si", 0.1667, 0.8333, 0.2144], ["Si", 0.0, 0.0, 0.2144], ["Si", 0.1667, 0.3333, 0.2144], ["Si", 0.3333, 0.6667, 0.2144], ["Si", 0.3333, 0.1667, 0.2144], ["Si", 0.5, 0.5, 0.2144], ["Si", 0.6667, 0.8333, 0.2144], ["Si", 0.5, 1.0, 0.2144], ["Si", 0.6667, 0.3333, 0.2144], ["Si", 0.8333, 0.6667, 0.2144], ["Si", 0.8333, 0.1667, 0.2144], ["C", 0.1667, 0.6667, 0.2278], ["C", 0.3333, 0.0, 0.2278], ["C", 0.1667, 0.1667, 0.2278], ["C", 0.3333, 0.5, 0.2278], ["C", 0.5, 0.8333, 0.2278], ["C", 0.5, 0.3333, 0.2278], ["C", 0.6667, 0.6667, 0.2278], ["C", 0.8333, 0.0, 0.2278], ["C", 0.6667, 0.1667, 0.2278], ["C", 0.8333, 0.5, 0.2278], ["C", 0.0, 0.8333, 0.2278], ["C", 0.0, 0.3333, 0.2278], ["H", 0.1667, 0.6667, 0.2505], ["H", 0.3333, 0.0, 0.2505], ["H", 0.1667, 0.1667, 0.2505], ["H", 0.3333, 0.5, 0.2505], ["H", 0.5, 0.8333, 0.2505], ["H", 0.5, 0.3333, 0.2505], ["H", 0.6667, 0.6667, 0.2505], ["H", 0.8333, 0.0, 0.2505], ["H", 0.6667, 0.1667, 0.2505], ["H", 0.8333, 0.5, 0.2505], ["H", 0.0, 0.8333, 0.2505], ["H", 0.0, 0.3333, 0.2505], ["O", 0.5522, 0.4366, 0.8613], ["O", 0.6847, 0.3653, 0.7254], ["Ge", 0.8351, 0.9994, 0.9516], ["O", 0.1536, 0.5498, 0.6791], ["Ge", 0.9053, 0.0637, 0.8359], ["O", 0.8215, 0.6571, 0.9656], ["O", 0.6723, 0.6489, 0.6672], ["Ga", 0.163, 0.4548, 0.6438], ["O", 0.7654, 0.2132, 0.9177], ["O", 0.918, 0.8416, 0.7253], ["O", 0.4722, 0.1688, 0.7644], ["O", 0.4331, 0.7193, 0.7184], ["O", 0.0318, 0.1018, 0.8629], ["Ge", 0.441, 0.2796, 0.7862], ["O", 0.732, 0.344, 0.8051], ["Ga", 0.5561, 0.8357, 0.8568], ["O", 0.8457, 0.9575, 0.6585], ["O", 0.2743, 0.8843, 0.9161], ["O", 0.7422, 0.9836, 0.7134], ["Ga", 0.0489, 0.8172, 0.7046], ["O", 0.0029, 0.0089, 0.6156], ["Ga", 0.7383, 0.0794, 0.8928], ["O", 0.0936, 0.8094, 0.8387], ["O", 0.3937, 0.0175, 0.8582], ["O", 0.4825, 0.1615, 0.9126], ["O", 0.6872, 0.1502, 0.6638], ["O", 0.2844, 0.4235, 0.8798], ["Ge", 0.6106, 0.1956, 0.7405], ["O", 0.1537, 0.1113, 0.661], ["O", 0.9953, 0.2683, 0.6594], ["O", 0.6814, 0.8462, 0.9653], ["O", 0.3126, 0.134, 0.9629], ["O", 0.3181, 0.6565, 0.9655], ["O", 0.1677, 0.322, 0.6179], ["Ge", 0.9728, 0.4761, 0.6947], ["O", 0.8572, 0.7843, 0.8721], ["O", 0.9908, 0.1186, 0.7501], ["O", 0.895, 0.1882, 0.8137], ["O", 0.5734, 0.4642, 0.7867], ["O", 0.2068, 0.82, 0.7176], ["Ge", 0.4927, 0.8283, 0.632], ["O", 0.3477, 0.0118, 0.6659], ["Ga", 0.7038, 0.9901, 0.6771], ["Ge", 0.2186, 0.9765, 0.9404], ["O", 0.6578, 0.576, 0.9153], ["O", 0.1649, 0.3519, 0.9646], ["O", 0.5079, 0.5012, 0.9655], ["Ga", 0.3074, 0.5439, 0.7002], ["O", 0.1705, 0.8642, 0.619], ["Ge", 0.8534, 0.9565, 0.7372], ["O", 0.786, 0.6227, 0.8248], ["Ge", 0.2794, 0.4421, 0.7859], ["O", 0.5878, 0.0665, 0.8136], ["Ge", 0.9237, 0.7916, 0.8356], ["Ge", 0.0129, 0.1239, 0.6442], ["O", 0.8354, 0.9918, 0.9142], ["Ga", 0.6147, 0.1822, 0.9399], ["Ge", 0.1592, 0.4824, 0.8814], ["Ge", 0.1334, 0.6684, 0.8324], ["O", 0.0102, 0.4675, 0.62], ["O", 0.5205, 0.0723, 0.7128], ["Ga", 0.066, 0.309, 0.7414], ["O", 0.9061, 0.9224, 0.8169], ["Ga", 0.5638, 0.7028, 0.7429], ["O", 0.5195, 0.8448, 0.6677], ["Ge", 0.4235, 0.4922, 0.854], ["O", 0.9237, 0.6062, 0.7093], ["Ge", 0.53, 0.1553, 0.8371], ["Ge", 0.5176, 0.4829, 0.6558], ["Ge", 0.8372, 0.7776, 0.6515], ["Ge", 0.7664, 0.5553, 0.731], ["Ge", 0.8264, 0.296, 0.64], ["O", 0.1503, 0.8356, 0.9657], ["O", 0.6419, 0.8221, 0.6166], ["O", 0.0019, 0.8159, 0.6668], ["O", 0.222, 0.7065, 0.8004], ["O", 0.426, 0.2201, 0.8217], ["O", 0.6903, 0.2425, 0.8594], ["O", 0.4164, 0.622, 0.7744], ["O", 0.5177, 0.0285, 0.9643], ["O", 0.8356, 0.6951, 0.6189], ["O", 0.1082, 0.4036, 0.7777], ["Ga", 0.5228, 0.1664, 0.6736], ["O", 0.949, 0.3583, 0.7214], ["O", 0.3221, 0.4641, 0.8236], ["O", 0.7162, 0.8451, 0.762], ["O", 0.5377, 0.927, 0.8906], ["O", 0.8365, 0.1619, 0.6168], ["O", 0.9838, 0.9956, 0.9664], ["O", 0.9763, 0.3532, 0.8741], ["O", 0.2872, 0.2854, 0.7779], ["O", 0.8372, 0.152, 0.9665], ["O", 0.0069, 0.4983, 0.966], ["O", 0.159, 0.5364, 0.9159], ["Ge", 0.4046, 0.7734, 0.7901], ["O", 0.4918, 0.9776, 0.6165], ["Ge", 0.8569, 0.4079, 0.8596], ["O", 0.2497, 0.4098, 0.7272], ["Ge", 0.7018, 0.5866, 0.8789], ["O", 0.8318, 0.5278, 0.8807], ["O", 0.4943, 0.7893, 0.8217], ["O", 0.3586, 0.4948, 0.6654], ["O", 0.3384, 0.1623, 0.6172], ["O", 0.1145, 0.0118, 0.9171], ["Ge", 0.7493, 0.1897, 0.7961], ["Ga", 0.3889, 0.8708, 0.7246], ["Ga", 0.9761, 0.9723, 0.8922], ["O", 0.3357, 0.6672, 0.619], ["O", 0.5212, 0.3371, 0.6709], ["O", 0.9652, 0.5081, 0.8302], ["O", 0.6963, 0.3218, 0.6192], ["O", 0.562, 0.6696, 0.8666], ["O", 0.6637, 0.3543, 0.9625], ["O", 0.8566, 0.4285, 0.6662], ["Ge", 0.2306, 0.0208, 0.6415], ["O", 0.6195, 0.5805, 0.7274], ["O", 0.8562, 0.5946, 0.7652], ["Ge", 0.1629, 0.5066, 0.9512], ["O", 0.2246, 0.6461, 0.8618], ["Ge", 0.6646, 0.5236, 0.9493], ["Ge", 0.4159, 0.9991, 0.8943], ["Ge", 0.7514, 0.5123, 0.7945], ["O", 0.7414, 0.1725, 0.7598], ["O", 0.7481, 0.996, 0.8584], ["O", 0.4481, 0.8943, 0.763], ["O", 0.5088, 0.4932, 0.6188]]}, "definitions": "The barrier for holes is the channel's valence edge less the insulator's, and that for electrons is the insulator's conduction edge less the channel's. By our own rule, the glass's valence edge passes over one filled level for every 20 anions, which in oxides usually puts it 0.2 to 0.7 eV under the highest, and with nitrogen can put it further. Its conduction edge passes over up to as many empty levels that are spread over fewer than ten atoms.", "run_times": ["r²SCAN and HSE06 on the channel's crystal (8 atoms): 8 s on 16 vCPUs (Intel Xeon).", "melt, quench and vibrations of the glass with PET-MAD, 6 runs (114 atoms): 1,743 to 1,894 s each on 4 vCPUs (AMD EPYC).", "r²SCAN relaxation of the glass in the DFT code, 6 runs (114 atoms): 150 to 1,273 s each on 16 vCPUs (Intel Xeon).", "levels of the glass in the DFT code, once with HSE06 and twice with dielectric-dependent PBE0, 6 runs (114 atoms): 797 to 2,028 s each on 16 vCPUs (AMD EPYC, Intel Xeon).", "melt and quench of the insulator on the channel with PET-MAD, 10 runs (294 atoms): 966 to 7,443 s each on 16 vCPUs (AMD EPYC, Intel Xeon).", "r²SCAN relaxation of the stack in the DFT code, 10 runs (390 atoms): 240 to 1,177 s each on 16 vCPUs (Intel Xeon)."]}